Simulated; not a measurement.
{"material": "P-6m2 ZrTe(10-10) on P6₃/mmc Ti₂AlC(0001)", "family": "joints between two conductors", "design": {"substrate": "Ti2AlC", "film": "ZrTe", "fit": 1}, "method": "One abrupt interface between two stoichiometric slabs in vacuum, at 0 K, with the film strained to the substrate. Each crystal was relaxed beforehand in r²SCAN+rVV10 in VASP. The learned potential PET-MAD ranked its faces and endings, and with D3 chose the arrangement, and but for a ferromagnet set the film's thinning and inner displacements and each slab's far face, which DFT holds as they are. r²SCAN+rVV10 in our DFT code (PAW, 480 eV, dipole correction) relaxed up to 6 Å on each side of the interface, and the same atoms of each slab alone, for up to three pairs of endings. The values are those of the pair with the highest work of separation less what its two cuts cost in the potential.", "check_against_measurements": {"summary": "The works were compared with published values for 30 pairs. The 6 pairs of solid elements, whose values rest on estimated surface energies, were 0.27 J/m² off (root mean square), but the 24 of a metal on a carbide, nitride or boride, mostly measured as liquid drops and then raised by 28% (the median by which the solid metals' calculated surface energies exceed their liquids' measured surface tensions), were 1.3 J/m² too high on average, and their differences hardly beat predicting none (1.15 against 1.26 J/m²). The work functions of 41 faces, nearly all of elements, were 0.31 eV off, and 0.11 eV too low on average. Works between other compounds, and the distance, are unchecked. About a fifth of the library was added after this comparison: most of its magnets, ordered alloys and semimetals, every crystal of over 24 atoms, and those with Pr, Nd or a noble gas.", "properties": {"work of separation": {"bar": "missed, with an error in a change of 1.18 J/m², against a bar of 0.45 and 1.44 for predicting no change", "least_change_taken_as_resolved": "1.45 J/m²"}, "contact potential": {"bar": "missed, with an error in a change of 0.41 eV, against a bar of 0.30 and 0.82 for predicting no change", "least_change_taken_as_resolved": "0.45 eV"}}}, "warnings": ["Nothing tests whether the two crystals would react, or whether this interface could be grown. Other faces, endings or oxygen contents can give very different values."], "substrate": {"formula": "Ti2AlC", "space_group": "P6_3/mmc", "lattice_lengths_A": [3.052, 3.052, 13.682], "face": "(0001)", "cells_in_the_ending": 1, "outer_planes_before_relaxing": "Ti, C at 1.1 Å, Ti at 2.3 Å", "bare_work_function_eV": 4.82}, "film": {"formula": "ZrTe", "space_group": "P-6m2", "lattice_lengths_A": [3.785, 3.785, 3.873], "face": "(10-10)", "cells_in_the_ending": 1, "outer_planes_before_relaxing": "Te, Zr at 1.1 Å", "bare_work_function_eV": 4.57}, "fit": "5 cells of ZrTe(10-10) on 9 of Ti₂AlC(0001), with [1-21-3] along [1-100], in 72.6 Å² and 112 atoms; the film is strained by +1.8% and −2.7% in the plane and +0.8% along its normal", "values": {"work_of_separation_J_per_m2": 2.73, "shortest_distance_across_A": 2.68, "contact_potential_eV": -0.24}, "standard_errors": {}, "definitions": {"work_of_separation_J_per_m2": "The energy to part the interface into two relaxed slabs, with the film still strained.", "shortest_distance_across_A": "The shortest distance between an atom of the substrate and one of the film.", "contact_potential_eV": "The film's work function less the substrate's, on the bare faces that join."}, "search": ["the learned potential PET-MAD, with D3's dispersion, relaxed 32 placings of 2 pairs of endings, and has a work of separation of 3.04 J/m² for this one", "Ti₂AlC ends, before relaxing and in one cell of its face, in Ti, C at 1.1 Å, Ti at 2.3 Å", "ZrTe ends, before relaxing and in one cell of its face, in Te, Zr at 1.1 Å"], "other_endings": [], "bonding": "shortest distance across 2.68 Å (Te–Ti, the film's atom first); contacts within 1.17 times their covalent radii and 0.7 Å of both atoms' shortest: Te–Ti 17.9 per nm² at 2.68–3.14 Å", "structure": {"cell_A": [[0.0, 5.286, 0.0], [-13.734, -2.643, 0.0], [0.0, 0.0, 38.4]], "symbols": "Al Ti C Ti Al Ti C Ti Al Ti C Ti Al Ti C Ti Al Ti C Ti Al Ti C Ti Al Ti C Ti Al Ti C Ti Al Ti C Ti Al Ti C Ti Al Ti C Ti Al Ti C Ti Al Ti C Ti Al Ti C Ti Al Ti C Ti Al Ti C Ti Al Ti C Ti Al Ti C Ti Zr Te Zr Te Zr Te Zr Te Zr Te Zr Te Zr Te Zr Te Zr Te Zr Te Zr Te Zr Te Zr Te Zr Te Zr Te Zr Te Zr Te Zr Te Zr Te Zr Te", "substrate_atoms": 72, "positions_from_the_learned_potential_A": [[-12.2, 1.76, 7.04], [-10.68, 0.88, 9.28], [-12.21, -0.0, 10.44], [-12.21, 1.76, 11.59], [-10.68, 0.88, 13.83], [-12.21, 1.77, 16.09], [-12.2, 0.0, 17.25], [-10.65, 0.84, 18.36], [-9.15, 1.76, 7.04], [-7.63, 0.88, 9.28], [-9.15, -0.0, 10.44], [-9.15, 1.76, 11.59], [-7.63, 0.88, 13.83], [-9.15, 1.75, 16.1], [-9.13, -0.02, 17.24], [-7.59, 0.9, 18.41], [-10.68, -0.88, 7.04], [-9.15, 3.52, 9.28], [-10.68, 2.64, 10.44], [-10.68, -0.88, 11.59], [-9.16, -1.76, 13.83], [-10.68, -0.89, 16.1], [-10.7, 2.62, 17.24], [-9.2, 3.48, 18.37], [-6.1, 1.76, 7.04], [-4.58, 0.88, 9.28], [-6.1, -0.0, 10.44], [-6.1, 1.76, 11.59], [-4.58, 0.88, 13.83], [-6.11, 1.76, 16.09], [-6.09, 0.02, 17.24], [-4.55, 0.86, 18.41], [-7.62, -0.88, 7.04], [-6.1, 3.52, 9.28], [-7.63, 2.64, 10.44], [-7.63, -0.88, 11.59], [-6.1, 3.52, 13.83], [-7.63, -0.88, 16.09], [-7.63, 2.65, 17.26], [-6.1, 3.56, 18.33], [-3.05, 1.76, 7.04], [-1.52, 0.88, 9.28], [-3.05, -0.0, 10.44], [-3.05, 1.76, 11.59], [-1.53, 0.88, 13.83], [-3.05, 1.74, 16.08], [-3.05, -0.02, 17.21], [-1.55, 0.86, 18.41], [-4.57, 4.4, 7.04], [-3.05, 3.52, 9.28], [-4.58, 2.64, 10.44], [-4.58, 4.4, 11.59], [-3.05, 3.52, 13.83], [-4.58, -0.88, 16.08], [-4.59, 2.63, 17.23], [-3.05, 3.47, 18.3], [-13.73, -0.88, 7.04], [-12.21, -1.76, 9.28], [-13.73, 2.64, 10.44], [-13.73, -0.88, 11.59], [-12.21, -1.76, 13.83], [-13.73, -0.88, 16.08], [-0.01, 0.02, 17.23], [-12.24, -1.74, 18.4], [-1.52, 4.4, 7.04], [-13.73, 0.88, 9.28], [-1.52, 2.64, 10.44], [-1.52, 4.4, 11.59], [0.0, 3.52, 13.83], [-1.52, 4.41, 16.08], [-1.51, 2.63, 17.23], [-13.73, 0.92, 18.32], [-1.65, 0.84, 31.36], [-1.65, 3.48, 30.53], [-0.28, 4.8, 28.32], [-0.28, 2.16, 27.19], [-1.65, 0.84, 25.0], [-1.66, 3.48, 23.91], [-0.28, 4.81, 21.72], [-0.25, 2.15, 20.63], [-7.14, 0.84, 31.36], [-7.14, 3.48, 30.53], [-5.77, -0.48, 28.32], [-5.77, 2.16, 27.19], [-7.14, 0.84, 25.0], [-7.14, 3.48, 23.92], [-5.78, -0.48, 21.73], [-5.8, 2.15, 20.63], [-4.4, 3.48, 31.36], [-4.4, 0.84, 30.53], [-3.02, 2.16, 28.32], [-3.02, -0.48, 27.19], [-4.4, 3.49, 25.0], [-4.4, 0.85, 23.91], [-3.03, 2.17, 21.71], [-3.03, -0.46, 20.64], [-12.64, 0.84, 31.36], [-12.64, -1.8, 30.53], [-11.26, -0.48, 28.32], [-11.26, 2.16, 27.19], [-12.64, 0.84, 25.01], [-12.64, -1.81, 23.92], [-11.25, -0.49, 21.75], [-11.27, 2.17, 20.66], [-9.89, -1.8, 31.36], [-9.89, 0.84, 30.53], [-8.52, 2.16, 28.32], [-8.52, -0.48, 27.19], [-9.89, -1.8, 25.01], [-9.89, 0.84, 23.93], [-8.53, 2.16, 21.74], [-8.52, -0.48, 20.66]], "relaxed_positions_A": [[-12.2, 1.76, 7.04], [-10.68, 0.88, 9.28], [-12.21, -0.0, 10.44], [-12.21, 1.76, 11.59], [-10.68, 0.88, 13.83], [-12.21, 1.78, 16.09], [-12.2, 0.02, 17.25], [-10.64, 0.86, 18.34], [-9.15, 1.76, 7.04], [-7.63, 0.88, 9.28], [-9.15, -0.0, 10.44], [-9.15, 1.76, 11.59], [-7.63, 0.88, 13.83], [-9.15, 1.76, 16.09], [-9.14, -0.0, 17.24], [-7.61, 0.92, 18.39], [-10.68, -0.88, 7.04], [-9.15, 3.52, 9.28], [-10.68, 2.64, 10.44], [-10.68, -0.88, 11.59], [-9.16, -1.76, 13.83], [-10.68, -0.88, 16.09], [-10.7, 2.64, 17.23], [-9.2, 3.5, 18.35], [-6.1, 1.76, 7.04], [-4.58, 0.88, 9.28], [-6.1, -0.0, 10.44], [-6.1, 1.76, 11.59], [-4.58, 0.88, 13.83], [-6.1, 1.77, 16.1], [-6.1, 0.03, 17.26], [-4.55, 0.87, 18.41], [-7.62, -0.88, 7.04], [-6.1, 3.52, 9.28], [-7.63, 2.64, 10.44], [-7.63, -0.88, 11.59], [-6.1, 3.52, 13.83], [-7.63, -0.87, 16.09], [-7.64, 2.66, 17.25], [-6.14, 3.57, 18.35], [-3.05, 1.76, 7.04], [-1.52, 0.88, 9.28], [-3.05, -0.0, 10.44], [-3.05, 1.76, 11.59], [-1.53, 0.88, 13.83], [-3.05, 1.76, 16.11], [-3.05, -0.01, 17.24], [-1.55, 0.87, 18.42], [-4.57, 4.4, 7.04], [-3.05, 3.52, 9.28], [-4.58, 2.64, 10.44], [-4.58, 4.4, 11.59], [-3.05, 3.52, 13.83], [-4.58, -0.87, 16.1], [-4.59, 2.64, 17.26], [-3.05, 3.49, 18.33], [-13.73, -0.88, 7.04], [-12.21, -1.76, 9.28], [-13.73, 2.64, 10.44], [-13.73, -0.88, 11.59], [-12.21, -1.76, 13.83], [-13.73, -0.87, 16.1], [-0.0, 0.03, 17.26], [-12.22, -1.73, 18.39], [-1.52, 4.4, 7.04], [-13.73, 0.88, 9.28], [-1.52, 2.64, 10.44], [-1.52, 4.4, 11.59], [0.0, 3.52, 13.83], [-1.52, 4.42, 16.1], [-1.51, 2.65, 17.27], [-13.7, 0.93, 18.35], [-1.66, 0.82, 31.38], [-1.66, 3.46, 30.56], [-0.28, 4.78, 28.34], [-0.28, 2.14, 27.22], [-1.65, 0.81, 25.02], [-1.66, 3.46, 23.94], [-0.31, 4.77, 21.74], [-0.27, 2.13, 20.64], [-7.15, 0.82, 31.38], [-7.15, 3.46, 30.56], [-5.78, -0.51, 28.34], [-5.78, 2.14, 27.22], [-7.15, 0.8, 25.01], [-7.15, 3.44, 23.92], [-5.76, -0.51, 21.75], [-5.78, 2.13, 20.64], [-4.4, 3.46, 31.38], [-4.4, 0.82, 30.56], [-3.03, 2.14, 28.34], [-3.03, -0.51, 27.22], [-4.41, 3.46, 25.02], [-4.4, 0.82, 23.93], [-3.02, 2.14, 21.73], [-3.03, -0.5, 20.67], [-12.64, 0.82, 31.38], [-12.64, -1.83, 30.56], [-11.27, -0.51, 28.34], [-11.27, 2.14, 27.22], [-12.64, 0.81, 25.02], [-12.64, -1.83, 23.92], [-11.24, -0.52, 21.72], [-11.32, 2.12, 20.65], [-9.9, -1.82, 31.38], [-9.9, 0.82, 30.56], [-8.52, 2.14, 28.34], [-8.52, -0.51, 27.22], [-9.9, -1.83, 25.01], [-9.9, 0.82, 23.92], [-8.55, 2.12, 21.71], [-8.47, -0.51, 20.65]], "largest_force_eV_per_A": 0.008}, "run_times": ["structure search with the learned potential PET-MAD and D3 (112 atoms): 94 s on 16 vCPUs (AMD EPYC).", "r²SCAN+rVV10 relaxation of a slab in our DFT code, 2 runs (72 to 112 atoms): 83 to 281 s each on 16 vCPUs (AMD EPYC).", "r²SCAN+rVV10 single point of a slab in our DFT code, 2 runs (72 to 112 atoms): 40 to 132 s each on 16 vCPUs (AMD EPYC).", "r²SCAN+rVV10 relaxation of a slab in our DFT code (40 atoms): 109 s on 16 vCPUs (AMD EPYC).", "r²SCAN+rVV10 single point of a slab in our DFT code (40 atoms): 68 s on 16 vCPUs (AMD EPYC)."]}